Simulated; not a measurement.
{"formula": "Zr2Co12B7", "space_group": "P-6", "property": "altermagnetism and spin splitting", "method": {"name": "r²SCAN", "program": "dft", "known_error": "Its classing of a given order agreed with a second analysis for all 137 antiferromagnets in our tests, so it is as sure as the calculated order and structure."}, "notes": ["The remaining notes are on the crystal's structure and ground state.", "r²SCAN puts the magnetic metals Cr, Fe and Co too low in energy beside many of their compounds, so one that has been made can seem unstable, most of all where that element is among its competing phases.", "r²SCAN can give a metal moments that are too large, or that the real one lacks, and can choose the wrong order."], "caution": "The crystal's structure or ground state is in some doubt; see the notes after the results.", "structure": {"cell": {"a": 8.271, "c": 3.344}, "sites": [["Zr", "1a", 0, 0, 0], ["Zr", "1d", "1/3", "2/3", 0.5], ["Co", "3j", 0.0935, 0.3913, 0], ["Co", "3j", 0.3921, 0.2178, 0], ["Co", "3k", 0.0564, 0.7706, 0.5], ["Co", "3k", 0.5465, 0.1183, 0.5], ["B", "1e", "2/3", "1/3", 0], ["B", "3j", 0.0792, 0.6317, 0], ["B", "3k", 0.2696, 0.0499, 0.5]], "relaxed_in": "r²SCAN", "starting_structure": "a calculated one from the Alexandria database"}, "values": {"is_altermagnet": false, "largest_spin_moment_within_a_sphere_μB": 0.91}, "ground_state": {"method": "r²SCAN", "program": "dft", "energy_above_hull_meV_per_atom": 89, "magnetic_order": "antiferromagnetic", "kind_of_order_is_decided_in_this_method": false}, "notes_on_the_results": {"notes": ["In the calculated order, spins are parallel out to 4.28 Å, and opposed in 2/3 of the Co4–Co4 pairs at 5.61 Å and in 2/3 at 6.53 Å. That leaves out the Co atoms with smaller moments. An element's sites are numbered as they come in the structure. The real crystal's pattern can be another.", "It isn't an altermagnet, since a translation takes one spin's atoms to the other's, which makes the two spins' bands the same at every k-point. None of the orders that were searched is one.", "The remaining notes are on the crystal's structure and ground state.", "The magnetic order is undecided, since the lowest states are too close to rank with confidence."]}}